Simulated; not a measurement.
{"formula": "Ti3Cu4", "space_group": "I4/mmm", "property": "electric field gradients and quadrupole couplings", "method": {"name": "r²SCAN", "program": "dft", "known_error": "In our tests on 74 crystals, none a known magnet or with a U, 83 quadrupole couplings lay typically 10% from the measured ones, but small ones can be far off, and in four salts with nearly degenerate d orbitals Fe's Mössbauer splittings were mostly 1.6 to 3 times too large."}, "notes": ["The gradients are for atoms at rest. Vzz is the tensor's principal value of largest size. A coupling is the size of eQVzz/h, for the isotope's tabulated quadrupole moment Q (Stone, IAEA, INDC(NDS)-0833, 2021). A site's number counts its element's sites in the structure's order.", "The gradients are those of the magnetic state, whose order, uneven filling of the orbitals or slight distortion can give a site a gradient or an asymmetry that the structure's symmetry forbids. Where it makes a site's atoms differ, the largest is given. An NQR line leaves out the hyperfine field of that order, which would split it.", "The remaining notes are on the crystal's structure and ground state.", "r²SCAN can give a metal moments that are too large, or that the real one lacks, and can choose the wrong order."], "caution": "Some of these results are doubtful; see the notes after them.", "structure": {"cell": {"a": 3.113, "c": 19.793}, "sites": [["Ti", "2a", 0, 0, 0], ["Ti", "4e", 0, 0, 0.293], ["Cu", "4e", 0, 0, 0.1342], ["Cu", "4e", 0, 0, 0.4295]], "relaxed_in": "r²SCAN", "starting_structure": "a measured one from the Crystallography Open Database"}, "values": {"sites": {"Ti1": {"Vzz_1e21_V_per_m2": 2.5, "asymmetry": 0.0, "isotope": "49Ti", "quadrupole_coupling_size_MHz": 15.0, "highest_NQR_line_MHz": 3.21}, "Ti2": {"Vzz_1e21_V_per_m2": 2.49, "asymmetry": 0.0, "isotope": "49Ti", "quadrupole_coupling_size_MHz": 14.9, "highest_NQR_line_MHz": 3.19}, "Cu1": {"Vzz_1e21_V_per_m2": -0.87, "asymmetry": 0.0, "Vzz_axis": "along c (towards a neighbouring Ti)", "isotope": "63Cu", "quadrupole_coupling_size_MHz": 4.62, "highest_NQR_line_MHz": 2.31}, "Cu2": {"Vzz_1e21_V_per_m2": 0.97, "asymmetry": 0.0, "Vzz_axis": "along c (along its bonds to Cu and Ti)", "isotope": "63Cu", "quadrupole_coupling_size_MHz": 5.17, "highest_NQR_line_MHz": 2.58}}}, "ground_state": {"method": "r²SCAN", "program": "dft", "energy_above_hull_meV_per_atom": 0, "magnetic_order": "antiferromagnetic", "kind_of_order_is_decided_in_this_method": false}, "notes_on_the_results": {"notes": ["By Löwdin's projections, Cu1's d orbitals hold 9.68 electrons, and dxy + dx²−y² − (dxz + dyz)/2 − dz² is +0.04, with z along the axis of Vzz; Cu2's d orbitals hold 9.68 electrons, and dxy + dx²−y² − (dxz + dyz)/2 − dz² is +0.03, with z along the axis of Vzz. These counts move charge from anions to cations, so they compare only between sites with like neighbours, and to about 0.03 electron. A positive imbalance makes Vzz more positive, but uneven p orbitals, which aren't counted, often outweigh it.", "At Ti1 and Ti2, a coarser mesh of k-points may change the gradient by up to a quarter, or by 0.04 × 10²¹ V/m² where it is small.", "The remaining notes are on the crystal's structure and ground state.", "The magnetic order is undecided, since the lowest states are too close to rank with confidence."]}, "run_times": {"this_property": ["r²SCAN single point with electric field gradients, 2 runs (14 atoms, spin-polarised): 27 s (484 k-points) and 58 s (968 k-points) on 16 vCPUs.", "r²SCAN single point (14 atoms, 512 k-points, spin-polarised): 25 s on 16 vCPUs (AMD EPYC).", "Together these used 29 vCPU-minutes."]}}